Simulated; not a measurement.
{"formula": "K4GeSe4", "space_group": "P-43n", "property": "point defect", "of": {"defect": "Al on Ge's site", "site": ["Ge", "6c", 0.25, 0.5, 0]}, "method": {"name": "HSE06 supercell at one k-point, with the atoms held where r²SCAN+rVV10 left them after a search in PBEsol, and corrected for its size", "program": "VASP 6.6.1, with our DFT code for the band gap and the permittivities, and pydefect 0.10.1 for the correction"}, "notes": ["This Al has no valence electron left to give once the defect's charge is −1, so at +1 the further holes are on the host's atoms. Only the nearest neighbours are listed, so longer bonds may be left out.", "The remaining notes are on the crystal's structure and ground state.", "The gap in r²SCAN+rVV10 is typically 20 to 30% too narrow, by our tests."], "caution": "Some of these results are doubtful; see the notes after them.", "structure": {"cell": {"a": 13.19}, "sites": [["K", "8e", 0.1498, 0.1498, 0.1498], ["K", "24i", 0.089, 0.3507, 0.8677], ["Ge", "2a", 0, 0, 0], ["Ge", "6c", 0.25, 0.5, 0], ["Se", "8e", 0.3969, 0.3969, 0.3969], ["Se", "24i", 0.0984, 0.3472, 0.614]], "relaxed_in": "r²SCAN+rVV10", "starting_structure": "a calculated one from the Materials Project"}, "values": {"host_band_gap_eV": 3.23, "stable_charges": [1, 0, -1], "transition_levels": [{"charges": "+1/0", "above_valence_band_eV": 0.78, "below_conduction_band_eV": 2.45}, {"charges": "0/-1", "above_valence_band_eV": 1.02, "below_conduction_band_eV": 2.21}]}, "ground_state": {"method": "r²SCAN+rVV10", "program": "our DFT code", "energy_above_hull_meV_per_atom": 0, "magnetic_order": "none"}, "notes_on_the_results": {"notes": ["Charges from +1 to −1 were calculated, in a supercell of 72 atoms whose images lie 13.2 Å apart. There, at one mean-value k-point, away from Γ, VASP relaxed ten defect structures with PBEsol, and then, with r²SCAN+rVV10, the best at each charge that the defect held. A relaxation stops, often at its first step in the second functional, once it is predicted to gain under 4 meV more in the first or 8 meV in the second, and that gain is counted. One that runs out of steps may have up to 50 meV left. The size correction (after Kumagai and Oba) uses a static permittivity of 6.6. Of two sites it is on the one that is lowest at a charge of −1, by 0.05 eV in PBEsol. Its other charges were started only there, and on another site its levels may differ.", "VASP then ran HSE06 on three of the defect's structures and on the perfect cell, with the atoms held. Those are the states that were stable in r²SCAN or might become so, and the hybrid hasn't tested any other charge. The valence-band top is the perfect cell's highest level, moved by r²SCAN's step from its k-point to the true top, and the gap of 3.2 eV is HSE06's by our DFT code.", "As the Fermi level rises through the gap, the defect's charge goes from +1 to 0, then −1. (+1/0) lies 0.78 eV above the valence-band top and 2.45 eV below the conduction-band bottom. (0/−1) lies 1.02 eV above the valence-band top and 2.21 eV below the conduction-band bottom.", "Counting from the valence-band top, the study from r²SCAN+rVV10's energies, in the same gap, has (+1/0) at 0.51 eV; (0/−1) at 0.98 eV.", "At a charge of −1, it has 4 Se at 2.40 Å, where Ge had 4 Se at 2.36 Å. At a charge of 0, with one unpaired electron and 92% of the atoms' spin on two Se, it has 4 Se at 2.34 to 2.40 Å, where Ge had 4 Se at 2.36 Å. At a charge of +1, it has 4 Se at 2.28 to 2.45 Å, where Ge had 4 Se at 2.36 Å, and lies 0.3 Å off the site, and 2 Se atoms have moved 0.7 to 0.9 Å off their sites, and two Se have formed a bond of 2.44 Å.", "In the study in r²SCAN, the last hole at a charge of +1 is bound hardly more deeply, if at all, than one that traps itself in the perfect crystal, which gains 0.50 eV with its self-interaction avoided. So it may belong or pass to the host, and that charge may not be stable. HSE06 often makes so wide a gap too narrow, by a few tenths of an eV or, in the widest, by over 2 eV, so levels may lie further from one edge or both than is given, and one just inside the true gap may be missed."], "on_the_method": {"known_error": "Only two deep acceptors' levels were checked, which were 0.06 and 0.13 eV deeper than measured."}}, "run_times": {"this_property": ["Our DFT code, r²SCAN single point (72 atoms, 4 k-points): 59 s on 4 vCPUs (Intel Xeon).", "Our DFT code, r²SCAN single point (72 atoms, 3×3×3 k-mesh): 55 s on 16 vCPUs (Intel Xeon).", "Our DFT code, r²SCAN single point with band energies, 4 runs (72 atoms): from 40 s (4 k-points, bands at 7 k-points) to 63 s (4 k-points, bands at 6 k-points) on 16 vCPUs (Intel Xeon), summing to 3.5 min.", "Our DFT code, HSE06 single point with band energies (72 atoms, 4 k-points, bands at 1 k-point): 46 min on 32 vCPUs (Intel Xeon).", "Our DFT code, r²SCAN DFPT Γ-point phonons, permittivity and Born charges with their ground state (72 atoms, 2×2×2 k-mesh, 4×4×4 k-mesh for the field's response in a reduced basis): 2.3 h on 32 vCPUs (Intel Xeon).", "pydefect, finite-size charge corrections, 11 runs: 2 to 4 s each on 4 vCPUs (Intel Xeon), summing to 35 s.", "Its runs, timed or not, include those on the perfect crystal, and the semilocal search for the defect's structures."]}}